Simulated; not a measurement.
{"formula": "Sc8Ni2Al", "space_group": "C2/m", "property": "magnetic ground state among collinear orders", "method": {"name": "r²SCAN", "program": "dft", "known_error": "On metals with no moment on V to Ni or in an f shell in our tests, it told rightly whether a magnet has a net moment or is an antiferromagnet in 4 of 7, gave moments to 7 of 18 that have no magnetic order, and made weak magnets' moments several times too large. Its competing phases and elements may have used any of our builds. Put on one zero, their energies agreed within 0.13 meV per atom in nine of ten, but about one magnetic run in fifty ended in another state."}, "notes": ["The moments are spins alone, and a site's is that within a sphere whose radius is about 0.4 of its atom's shortest bond.", "A label such as Sc1 counts that element's sites, in the structure's order.", "r²SCAN can give a metal moments that are too large, or that the real one lacks, and can choose the wrong order."], "caution": "Some of these results are doubtful; see the notes after them.", "values": {"magnetic_order": "antiferromagnetic", "kind_of_order_is_decided_in_this_method": true, "net_moment_μB_per_formula_unit": 0.0, "site_moments_μB": {"Sc1": [0.08, -0.08], "Sc2": [0.15, -0.15], "Sc3": [0.08, -0.08], "Sc4": [0.41, -0.41], "Ni": [0.03, -0.03]}, "list_of_orders": [{"order": "the ground state's order (spins opposed in none of the Sc4–Sc4 pairs at 3.25 Å and all at 5.60 Å)", "energy_meV_per_magnetic_atom": -16.1}, {"order": "spins opposed in none of the Sc4–Sc4 pairs at 3.25 Å, 2/3 of the Sc2–Sc4 pairs at 5.58 Å and all of the Sc4–Sc4 pairs at 5.60 Å", "energy_meV_per_magnetic_atom": -14.5}, {"order": "spins opposed in all of the Sc4–Sc4 pairs at 3.25 Å and all at 5.60 Å", "energy_meV_per_magnetic_atom": -13.5}, {"order": "parallel spins", "energy_meV_per_magnetic_atom": 0}]}, "structure": {"cell": {"a": 16.444, "b": 3.299, "c": 8.665, "beta": 99.84}, "sites": [["Sc", "4i", 0.1605, 0, 0.5129], ["Sc", "4i", 0.1755, 0, 0.8913], ["Sc", "4i", 0.3616, 0, 0.8147], ["Sc", "4i", 0.4732, 0, 0.3105], ["Ni", "4i", 0.2603, 0, 0.277], ["Al", "2a", 0, 0, 0]], "relaxed_in": "r²SCAN", "starting_structure": "a calculated one from the Alexandria database"}, "ground_state": {"method": "r²SCAN", "program": "dft", "energy_above_hull_meV_per_atom": 74}, "notes_on_the_results": {"notes": ["By their coarse meshes of k-points, the list's energies can be several meV off.", "Spins are parallel out to 4.63 Å, and opposed in all of the Sc4–Sc4 pairs at 5.60 Å and in all at 6.50 Å. The spins form (001) layers 3.2 to 5.3 Å apart, two up and two down.", "This is the lowest state found from 27 collinear starts. The list's distances and energies, per magnetic atom, are from rougher runs with fewer k-points, on the structure relaxed from parallel spins. With the full k-points, and relaxed only where that promised a gain, this state lies 16.6 meV per magnetic atom below parallel spins. Relaxing this order promised next to no gain, so its structure is the one to which the parallel start relaxed. The list leaves out further states, from −9.6 up. The atoms that count as magnetic here are 1/4 of the Sc."]}}